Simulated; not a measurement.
{"formula": "NaIrCdH6", "space_group": "F-43m", "property": "Mössbauer parameters", "of": {"nucleus": "193Ir"}, "method": {"name": "r²SCAN", "program": "dft", "known_error": "In our tests its isomer shifts missed 7 measured ones by 0.12 mm/s on average, of a range of 2.5, but none was in an alloy."}, "notes": ["The parameters are for atoms at rest. They are calculated with harder PAW data than usual. Velocities are for the γ ray of 73 keV.", "The isomer shift is against Ir metal, from the density at the nucleus by a straight line that is fitted to the measured shifts of 7 sites. So few sites make the known error itself unsure, and five of them are complex ions, which we calculated in salts of our own choice.", "The line was fitted to shifts from −2.26 to +0.26 mm/s, so one outside that range may be further off.", "The values leave out spin–orbit coupling.", "The remaining notes are on the crystal's structure and ground state.", "The gap in r²SCAN is typically 20 to 30% too narrow, by our tests."], "values": {"sites": {"Ir": {"isomer_shift_mm_per_s": 0.38, "quadrupole_splitting_mm_per_s": 0}}}, "structure": {"cell": {"a": 6.949}, "sites": [["Na", "4a", 0, 0, 0], ["Ir", "4c", 0.25, 0.25, 0.25], ["Cd", "4b", 0.5, 0.5, 0.5], ["H", "24g", 0.0112, 0.25, 0.25]], "relaxed_in": "r²SCAN", "starting_structure": "a calculated one, made by putting other elements into a structure from the Materials Project or the Crystallography Open Database and relaxing it with the learned potential PET-OMat"}, "ground_state": {"method": "r²SCAN", "program": "dft", "energy_above_hull_meV_per_atom": 0, "magnetic_order": "none"}, "notes_on_the_results": {"notes": ["By Löwdin's projections, Ir's d orbitals hold 8.17 electrons. These counts move charge from anions to cations, so they compare only between sites with like neighbours, and to about 0.03 electron."]}, "run_times": {"this_property": ["r²SCAN single point with electric field gradients (9 atoms, 432 k-points, 800 eV cutoff): 13 s on 4 vCPUs (Intel Xeon).", "r²SCAN single point (9 atoms, 432 k-points): 4 s on 4 vCPUs (AMD EPYC).", "Together these used 68 vCPU-seconds."]}}